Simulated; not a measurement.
{"formula": "MnSn2F6", "space_group": "P-3m1", "property": "one free layer's structure and bands, and the energy to peel it off the crystal", "method": {"name": "r²SCAN+U+rVV10 (U = 1.7 eV on Mn), with HSE06 for the gap that is marked so", "program": "dft", "known_error": "Layers with moments or a Hubbard U are all but untested against measurement, and in our tests of r²SCAN+rVV10 on others its exfoliation energies lay within the wide scatter of measurements for three crystals and 35% under the one measurement for a fourth, the gaps of 11 monolayers were on average a fifth narrower than tunnelling spectra give on a substrate (which itself narrows them), and the ionisation energies of three dichalcogenides were within 0.15 eV of the usual values on a substrate, so that with the narrow gaps their affinities came out 0.4 to 0.6 eV too large, while wide-gap BN's ionisation energy was 1.5 eV too small. Those tests were all without HSE06."}, "notes": ["Energies are for each Å² that the layer has in the crystal.", "The layer's gap and levels depend on the Hubbard U, and on the program: in our tests on three such layers, two programs' gaps differed by 0.03 to 0.5 eV.", "The layer's other figures leave out spin–orbit coupling.", "The free layer keeps the order of spins that it has within the crystal, and no other was tried.", "The shortest contact between the crystal's layers is F–F.", "The layer was relaxed with about 14 Å of vacuum between its images, keeping its symmetry, and wasn't tested for distortions or unstable vibrations. Its cell is converged to about 0.3% by its stress, with any steps made between relaxations in fixed cells.", "The space group and the ground state are the bulk crystal's, as are the sizes of the errors in the later notes, though their warnings about the method hold for the layer too.", "The remaining notes are on the crystal's structure and ground state.", "In our tests on five chlorides and bromides, the gap in r²SCAN with a U was up to 1.5 eV too narrow. We have tested no fluoride, whose gap may be several eV too narrow.", "r²SCAN+U+rVV10 can choose the wrong magnetic order, or give one to a crystal that really has none."], "caution": "Some of these results are doubtful; see the notes after them.", "structure": {"free_layer": {"layer_group_in_its_standard_setting": "p-3m1", "cell": {"a": 5.793, "b": 5.793, "gamma": 120.0}, "columns": ["element", "x", "y", "height_Å", "moment_within_its_sphere_μB"], "atoms": [["Mn", 0.0, 0.0, 0.0, 4.26], ["Sn", 0.3333, 0.6667, -2.407, 0.0], ["Sn", 0.6667, 0.3333, 2.407, 0.0], ["F", 0.1693, 0.3387, -1.237, 0.02], ["F", 0.1693, 0.8307, -1.237, 0.02], ["F", 0.6613, 0.8307, -1.237, 0.02], ["F", 0.3387, 0.1693, 1.237, 0.02], ["F", 0.8307, 0.1693, 1.237, 0.02], ["F", 0.8307, 0.6613, 1.237, 0.02]], "relaxed_in": "r²SCAN+U+rVV10 (U = 1.7 eV on Mn)"}, "bulk_crystal": {"cell": {"a": 5.978, "c": 4.382}, "sites": [["Mn", "1a", 0, 0, 0], ["Sn", "2d", "1/3", "2/3", 0.4422], ["F", "6i", 0.1757, 0.8243, 0.7478]], "relaxed_in": "r²SCAN+U+rVV10 (U = 1.7 eV on Mn)", "starting_structure": "a calculated one from the Alexandria database"}}, "values": {"exfoliation_energy_meV_per_Å2": 17.1, "exfoliation_energy_meV_per_atom": 59, "exfoliation_energy_without_relaxing_the_layer_meV_per_Å2": 36.7, "layer_band_gap_eV": 3.75, "layer_gap_is_direct": true, "layer_valence_top_at": "M", "layer_conduction_bottom_at": "M", "layer_band_gap_hse06_eV": 4.43, "layer_band_gap_with_spin_orbit_eV": 3.75, "layer_ionisation_energy_eV": 5.26, "layer_electron_affinity_eV": 1.5, "layer_magnetic_order": "ferromagnetic", "layer_net_moment_μB_per_formula_unit": 5.0, "layer_thickness_between_outermost_nuclei_Å": 4.81, "layer_strain_when_freed_percent": -3.1, "layer_spacing_in_the_crystal_Å": 4.38, "shortest_contact_between_layers_Å": 2.83}, "ground_state": {"method": "r²SCAN+U+rVV10", "program": "dft", "energy_above_hull_meV_per_atom": 75, "magnetic_order": "ferromagnetic", "kind_of_order_is_decided_in_this_method": false}, "notes_on_the_results": {"notes": ["Where the edges lie is less sure than the gap, since other valleys may come close.", "In HSE06, by the DFT code, at the same positions and without spin–orbit coupling, the layer's gap is 4.43 eV. The crystal's gap in HSE06 is 3.83 eV.", "In the DFT code's r²SCAN+U+rVV10, the layer's gap is 3.75 eV with spin–orbit coupling and 3.75 eV without. The run with the coupling was started with the spins along the layer's normal.", "The remaining notes are on the crystal's structure and ground state.", "The magnetic order is undecided, since the lowest states are too close to rank with confidence.", "The gap depends on the order: in r²SCAN+U+rVV10 and on the same k-points, another state, with opposed spins and no net moment, has a gap that is 0.22 eV wider."]}, "run_times": {"this_property": ["r²SCAN+U+rVV10 single point, 3 runs (9 atoms, spin-polarised): from 6 s (112 k-points) to 10 s (16 k-points, cell with vacuum) on 4 vCPUs (AMD EPYC), summing to 24 s.", "r²SCAN+U+rVV10 single point (9 atoms, 112 k-points, spin-polarised): 6 s on 16 vCPUs (AMD EPYC).", "r²SCAN+U+rVV10 relaxation in a fixed cell, 4 runs (9 atoms, 16 k-points, spin-polarised, cell with vacuum): from 5 s (4 steps) to 11 s (5 steps) on 16 vCPUs (AMD EPYC), summing to 31 s.", "r²SCAN+U+rVV10 single point with band energies, 5 runs (9 atoms, spin-polarised, cell with vacuum): from 5 s to 13 s (both of those: 16 k-points, bands at 14 k-points) on 16 vCPUs, summing to 45 s.", "HSE06 single point with band energies, 2 runs (9 atoms, spin-polarised): 17 s (16 k-points, bands at 1 k-point, cell with vacuum) and 28 s (60 k-points, bands at 2 k-points) on 16 vCPUs.", "r²SCAN+U+rVV10+SOC single point with band energies (9 atoms, 36 k-points, bands at 10 k-points, cell with vacuum): 23 s on 16 vCPUs (Intel Xeon).", "Together these used 42 vCPU-minutes."]}}